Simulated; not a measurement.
{"formula": "SrMnZrN3", "space_group": "P2_1/m", "property": "Bader charges", "method": {"name": "r²SCAN, with Bader's analysis of the density", "program": "our DFT code", "known_error": "In our tests on over 100 crystals, our DFT code's and VASP's mean charges of an element differed by 0.01 e in the median, and by about 0.3 e at most, in perchlorates, where our DFT code's match a calculation with all the electrons."}, "notes": ["Sites are numbered by element in the order of the structure's list, and are given only where an element's atoms differ by 0.05 e or more.", "A Bader charge is not an oxidation state: in a salt it's usually smaller, and in an alloy it also counts how the atoms share the space.", "Our own script averages the atoms' charges, and gives any maximum of the density on a bond between two like atoms of a non-metal or metalloid to those atoms.", "The remaining notes are on the crystal's structure and ground state.", "r²SCAN can choose the wrong magnetic order, or give one to a crystal that really has none."], "caution": "The crystal's structure or ground state is in some doubt; see the notes after the results.", "structure": {"cell": {"a": 7.063, "b": 3.457, "c": 7.799, "beta": 103.68}, "sites": [["Sr", "2e", 0.1831, 0.25, 0.1943], ["Mn", "2e", 0.0874, 0.25, 0.6041], ["Zr", "2e", 0.6532, 0.25, 0.1405], ["N", "2e", 0.1306, 0.25, 0.8536], ["N", "2e", 0.5574, 0.25, 0.8638], ["N", "2e", 0.8343, 0.25, 0.4409]], "relaxed_in": "r²SCAN", "starting_structure": "a calculated one from the Alexandria database"}, "values": {"mean_charges_e": {"Sr": 1.49, "Mn": 1.26, "Zr": 2.3, "N": -1.68}, "charges_of_unlike_sites_e": {"N1": -1.72, "N2": -1.8, "N3": -1.52}, "mean_basin_volumes_Å3": {"Sr": 18.3, "Mn": 9.9, "Zr": 11.6, "N": 17.0}}, "ground_state": {"method": "r²SCAN", "program": "our DFT code", "energy_above_hull_meV_per_atom": 86, "magnetic_order": "antiferromagnetic"}, "notes_on_the_results": {"notes": ["The remaining notes are on the crystal's structure and ground state.", "Calculated moments can open a gap as narrow as this crystal's in one that is really a metal, as r²SCAN's do in TaSe₂, though a real gap may also be wider."]}, "run_times": {"this_property": ["Our DFT code, r²SCAN single point with Bader charges (12 atoms, 210 k-points, spin-polarised): 36 s on 16 vCPUs (AMD EPYC)."]}}